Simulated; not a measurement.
{"material": "amorphous Sn₅₂Zn₂₈Ge₂₀ oxide", "family": "amorphous oxide semiconductors", "design": {"base": "Sn", "second": "Zn", "second_percent": 28, "third": "Ge", "third_percent": 20, "fourth": null, "fourth_percent": 0}, "nominal_atomic_percent": {"Ge": 7.35, "O": 63.24, "Sn": 19.12, "Zn": 10.29}, "method": "One cell of this glass, which learned potentials quenched from the melt and DFT then relaxed. One cell's values scatter about the glass's. Springs kept the hot anions from pairing. So fast a quench leaves more disorder than a real glass has, and the composition may really crystallise or unmix. VASP then calculated the cells in r²SCAN+rVV10 at one k-point, without spin. A cell counts as relaxed if no force is over 0.15 eV/Å. A learned potential proposes how the ions follow a strain or a field, and directions in which it slides are pinned. That can leave one cell's modulus a fifth too high. The moduli are Voigt's averages, an upper bound. Neighbours are counted within 1.32 times the cation's usual distance to its three nearest anions, and their means are over the cations. The mean bond length averages each kind of bond's median. The formation energy is from the elements' crystals and molecules, whose runs had their own cutoff and k-meshes, with no correction. The electrons' responses are plain r²SCAN's. ε∞ is from our DFT code, by perturbation theory on a 3×3×3 mesh, with the cells as VASP had relaxed them. The ions' part of κ is VASP's, with Born charges from a finite field at one k-point. The spectrum is VASP's, of independent electrons on a 3×3×3 mesh, with the empty bands raised by HSE06's shift. Tauc's line is fitted where α is 30,000 to 200,000 per cm, and no gap is given where it ends well below the cells' lowest transitions. The index is at 633 nm, from our DFT code's ε∞, with that spectrum's dispersion.", "check_against_measurements": {"summary": "Against measurements on dense films and bulk glasses of oxides and oxynitrides, this method's mean error, and its root-mean-square error in a change, were: density 1% low and 5% (45 cases); Young's modulus 18% low and 21% (29 cases); index 1% high and 3% (34 cases); dielectric constant κ 3% low and 37% (76 cases); Tauc gap 13% low and 23% (31 cases, and 1 with no value). Over amorphous materials of all sorts, they were 1% high and 2% for 50 bond lengths, and 1% high and 13% for 53 coordination numbers. No formation energy or thermal conductivity was compared. Those cases had ε∞ from VASP's finite field at one k-point, so the index and κ with our DFT code's ε∞ haven't been compared with measurements.", "properties": {"density": {"bar": "met", "least_change_taken_as_resolved": "12%"}, "Young's modulus": {"bar": "missed, with an error in a change of 21% (23% among films), against a bar of 11% and 64% for predicting no change", "least_change_taken_as_resolved": "26%"}, "refractive index": {"bar": "missed, with an error in a change of 4.1% among films, against a bar of 3.5% and 19% for predicting no change", "least_change_taken_as_resolved": "7%"}, "dielectric constant κ": {"bar": "missed, with an error in a change of 37% (45% among films), against a bar of 15% and 90% for predicting no change", "least_change_taken_as_resolved": "57%"}, "mean bond length": {"bar": "missed, with an error in a change of 2.7% among films, against a bar of 2% and 22% for predicting no change", "least_change_taken_as_resolved": "4%"}, "mean coordination number": {"bar": "missed, with an error in a change of 13% (15% among films), against a bar of 10% and 69% for predicting no change", "least_change_taken_as_resolved": "17%"}}}, "atoms_in_the_cell": {"Ge": 7, "O": 62, "Sn": 19, "Zn": 10}, "density_g_per_cm3": 6.248, "youngs_modulus_gpa": 123.404, "mean_coordination": 5.417, "mean_bond_length_angstrom": 2.022, "formation_energy_ev_per_atom": -1.716, "static_dielectric_constant": 15.186, "refractive_index": 2.103, "bulk_modulus_gpa": 109.552, "shear_modulus_gpa": 47.02, "electronic_dielectric_constant": 4.214, "hse06_gap_between_levels_at_gamma_ev": 2.169, "failures": [], "structure_from_the_learned_potential": {"cubic_cell_side_angstrom": 10.559, "positions_angstrom": {"Ge": [[4.363, 2.301, 6.14], [10.139, 8.56, 6.268], [1.268, 2.303, 5.704], [3.503, 4.551, 3.704], [6.669, 5.877, 9.129], [0.439, 1.022, 0.116], [8.207, 2.222, 3.514]], "O": [[5.646, 10.173, 2.736], [3.491, 7.951, 1.713], [7.726, 1.607, 1.908], [2.797, 0.176, 2.176], [1.677, 1.319, 4.309], [9.038, 7.408, 7.274], [5.599, 5.817, 10.506], [0.015, 9.234, 4.609], [9.337, 4.427, 6.575], [1.003, 8.103, 2.691], [5.846, 6.72, 7.801], [10.41, 1.834, 6.502], [1.798, 0.191, 9.882], [9.186, 9.292, 9.8], [7.184, 4.462, 8.24], [5.963, 3.299, 10.351], [4.964, 1.366, 7.755], [9.08, 5.921, 3.696], [8.32, 8.341, 4.978], [1.449, 7.852, 10.216], [0.591, 5.079, 1.213], [2.28, 5.912, 3.224], [3.507, 7.706, 6.559], [3.715, 5.64, 5.134], [4.969, 4.907, 2.628], [7.84, 4.636, 1.612], [0.059, 0.308, 1.658], [9.87, 1.237, 9.302], [4.46, 0.244, 10.236], [5.823, 8.846, 5.313], [3.321, 3.033, 9.701], [4.169, 8.117, 9.721], [0.943, 2.688, 0.392], [2.771, 3.493, 2.404], [6.575, 7.225, 2.49], [8.093, 6.668, 9.765], [6.367, 9.058, 0.346], [7.902, 1.927, 7.578], [0.962, 3.63, 8.129], [3.342, 9.897, 7.812], [2.705, 2.032, 6.848], [8.52, 9.315, 2.58], [4.641, 0.796, 5.196], [9.545, 7.252, 1.211], [7.878, 0.91, 4.6], [0.024, 5.768, 9.32], [2.758, 9.128, 4.516], [3.039, 5.356, 0.358], [1.301, 4.019, 5.227], [0.827, 8.407, 7.725], [7.065, 0.971, 9.831], [9.058, 3.677, 9.919], [3.985, 3.04, 4.555], [5.246, 3.679, 6.876], [2.572, 5.775, 8.095], [0.588, 6.88, 5.634], [9.834, 2.93, 3.411], [9.436, 10.026, 6.888], [4.964, 2.093, 1.837], [7.32, 3.615, 4.243], [6.71, 6.01, 5.313], [6.848, 9.345, 7.801]], "Sn": [[7.127, 9.75, 3.962], [4.332, 3.763, 0.915], [1.669, 4.379, 9.791], [9.638, 2.962, 8.012], [4.082, 9.605, 5.956], [3.215, 1.164, 8.84], [2.663, 7.82, 8.459], [9.28, 5.399, 0.444], [2.394, 7.177, 4.805], [1.268, 10.179, 3.263], [10.086, 7.68, 9.136], [9.61, 7.786, 3.277], [7.101, 7.694, 6.474], [6.286, 2.635, 8.537], [8.38, 0.025, 8.433], [6.016, 0.58, 1.032], [1.85, 6.755, 1.388], [7.016, 5.45, 3.309], [5.258, 7.481, 1.006]], "Zn": [[0.832, 3.249, 2.267], [7.772, 2.938, 0.56], [3.068, 9.649, 0.62], [7.404, 4.435, 6.191], [0.841, 5.248, 6.894], [8.206, 8.658, 0.796], [9.962, 4.482, 4.675], [3.827, 1.409, 3.278], [5.442, 9.431, 9.07], [4.321, 5.555, 6.974]]}}, "structure_relaxed_by_dft": {"cubic_cell_side_angstrom": 10.543, "positions_angstrom": {"Ge": [[4.374, 2.288, 6.125], [10.118, 8.544, 6.245], [1.272, 2.302, 5.688], [3.486, 4.539, 3.707], [6.658, 5.882, 9.135], [0.427, 1.022, 0.103], [8.191, 2.2, 3.524]], "O": [[5.622, 10.13, 2.72], [3.489, 7.924, 1.744], [7.706, 1.588, 1.913], [2.784, 0.166, 2.142], [1.696, 1.306, 4.298], [9.022, 7.396, 7.275], [5.603, 5.834, 10.527], [0.019, 9.245, 4.595], [9.32, 4.441, 6.568], [0.999, 8.092, 2.676], [5.826, 6.721, 7.803], [10.378, 1.847, 6.469], [1.782, 0.185, 9.845], [9.197, 9.298, 9.776], [7.171, 4.466, 8.244], [5.951, 3.32, 10.341], [4.968, 1.367, 7.74], [9.062, 5.907, 3.691], [8.327, 8.323, 4.987], [1.448, 7.849, 10.207], [0.591, 5.072, 1.217], [2.266, 5.9, 3.222], [3.496, 7.69, 6.552], [3.719, 5.635, 5.129], [4.963, 4.902, 2.631], [7.824, 4.63, 1.616], [0.048, 0.316, 1.654], [9.851, 1.25, 9.268], [4.452, 0.251, 10.211], [5.814, 8.81, 5.303], [3.325, 3.026, 9.681], [4.154, 8.123, 9.727], [0.945, 2.687, 0.384], [2.764, 3.478, 2.398], [6.571, 7.239, 2.536], [8.092, 6.675, 9.756], [6.373, 9.054, 0.337], [7.882, 1.934, 7.549], [0.965, 3.609, 8.114], [3.338, 9.886, 7.793], [2.707, 2.028, 6.836], [8.517, 9.31, 2.584], [4.646, 0.78, 5.178], [9.525, 7.245, 1.217], [7.833, 0.892, 4.613], [0.033, 5.76, 9.309], [2.762, 9.107, 4.493], [3.042, 5.348, 0.355], [1.313, 4.023, 5.205], [0.834, 8.376, 7.703], [7.058, 0.985, 9.815], [9.038, 3.679, 9.905], [3.987, 3.032, 4.551], [5.261, 3.676, 6.858], [2.571, 5.759, 8.093], [0.571, 6.873, 5.6], [9.822, 2.909, 3.412], [9.454, 10.023, 6.886], [4.949, 2.083, 1.832], [7.304, 3.599, 4.247], [6.69, 5.996, 5.316], [6.844, 9.328, 7.785]], "Sn": [[7.104, 9.714, 3.95], [4.323, 3.761, 0.923], [1.676, 4.372, 9.767], [9.615, 2.975, 7.994], [4.079, 9.582, 5.938], [3.211, 1.163, 8.821], [2.662, 7.811, 8.45], [9.266, 5.391, 0.454], [2.391, 7.161, 4.798], [1.264, 10.16, 3.241], [10.069, 7.669, 9.117], [9.602, 7.771, 3.274], [7.094, 7.668, 6.47], [6.281, 2.634, 8.536], [8.368, 0.036, 8.407], [5.997, 0.576, 1.028], [1.849, 6.74, 1.385], [6.996, 5.439, 3.315], [5.265, 7.502, 1.041]], "Zn": [[0.825, 3.235, 2.264], [7.765, 2.922, 0.568], [3.041, 9.61, 0.587], [7.364, 4.399, 6.185], [0.841, 5.245, 6.889], [8.221, 8.683, 0.787], [9.944, 4.478, 4.672], [3.796, 1.402, 3.268], [5.433, 9.418, 9.045], [4.325, 5.54, 6.965]]}}, "run_times": ["r²SCAN response to a field in our DFT code, 4 runs (98 to 101 atoms): 28 to 38 s each on one H100."]}